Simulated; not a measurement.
{"formula": "VFe4Pt", "space_group": "F-43m", "property": "Bader charges", "method": {"name": "r²SCAN, with Bader's analysis of the density", "program": "our DFT code", "known_error": "In our tests on over 100 crystals, our DFT code's and VASP's mean charges of an element differed by 0.01 e in the median, and by about 0.3 e at most, in perchlorates, where our DFT code's match a calculation with all the electrons."}, "notes": ["A Bader charge is not an oxidation state: in a salt it's usually smaller, and in an alloy it also counts how the atoms share the space.", "Our own script averages the atoms' charges, and gives any maximum of the density on a bond between two like atoms of a non-metal or metalloid to those atoms.", "Electrons between the atoms, as in an electride, count as an atom's unless the density has a maximum there.", "The values leave out spin–orbit coupling.", "The remaining notes are on the crystal's structure and ground state.", "r²SCAN puts the magnetic metals Cr, Fe and Co too low in energy beside many of their compounds, so one that has been made can seem unstable, most of all where that element is among its competing phases.", "r²SCAN can give a metal moments that are too large, or that the real one lacks, and can choose the wrong order."], "values": {"mean_charges_e": {"V": 1.1, "Fe": 0.02, "Pt": -1.18}, "mean_basin_volumes_Å3": {"V": 10.7, "Fe": 11.5, "Pt": 20.2}}, "structure": {"cell": {"a": 6.747}, "sites": [["V", "4a", 0, 0, 0], ["Fe", "16e", 0.6256, 0.6256, 0.6256], ["Pt", "4c", 0.25, 0.25, 0.25]], "relaxed_in": "r²SCAN", "starting_structure": "a calculated one from the Alexandria database"}, "ground_state": {"method": "r²SCAN", "program": "our DFT code", "energy_above_hull_meV_per_atom": 82, "magnetic_order": "ferrimagnetic"}, "run_times": {"this_property": ["Our DFT code, r²SCAN single point with Bader charges (6 atoms, 11×11×11 k-mesh, spin-polarised): 61 s on 4 vCPUs (AMD EPYC)."]}}